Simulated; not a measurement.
{"material": "amorphous SiO₂/largely crystalline HfO₂ with an oxide layer of 75% Sc and 25% Nb", "family": "dipole layers between amorphous silica and largely crystalline hafnia", "design": {"dopant": "Sc", "codopant": "Nb", "share": 25}, "added_cations_1e14_per_cm2": {"Nb": 1.81, "Sc": 5.44}, "method": "Learned potentials made this structure. NEP89 quenched the two films, and PET-MAD relaxed them, and then, with every mass set to 25 u, melted the middle of the stack at 5000 K, held it at 3200 K for 4.5 ps, cooled it to 1400 K in 9 ps and then to 100 K, and relaxed it. r²SCAN at 500 eV (PAW, Γ point, dipole correction) then relaxed it for up to 12 steps, towards 0.12 eV/Å. Atoms tagged 0 stayed where the potentials put them, and those tagged 2 moved as one body. The undoped stacks' and crystalline oxides' values were calculated beforehand in the DFT code, with the same PAW files. A threshold shift is the vacuum step of a blank, which is the same stack with a layer of HfO₂, less this stack's.", "check_against_measurements": "This method missed its check: for six elements, differences between mean shifts were 0.32 V off, where 0.25 was allowed and predicting no change gives 0.44. That supports a large change's direction, and not its size. The other quantities are unchecked. No measured shift was compared for Nb. Measured with Sc alone, in other stacks: −0.05 V for a whole film of its oxide, with fixed charge taken out (Adachi et al., ECS Transactions 11(4), 157, 2007).", "limits": "There is no silicon channel, gate metal or fixed charge, and the layer was put at the interface by hand. The potentials have no explicit long-range electrostatics. PET-MAD's energies favour large dipoles more than r²SCAN's do, so it probably exaggerates differences between layers. The slab's free faces can set its gap. The melt's height is fixed by an assumed volume for each oxide, which the added thickness mostly repeats.", "note": "This is one small glass. Its step scatters from glass to glass by 0.6 to 1.2 V, depending on the layer, so only the mean of many is a prediction. A state's shares are as the DFT code divides it among the atoms, and another division would give other shares.", "zero_of_the_shifts": "The blank only adds HfO₂ to HfO₂, which should shift nothing, yet its vacuum step lies 0.26 ± 0.05 V from that of the stack with no layer, for an unknown cause. So the zero of these shifts is unsure by about that much, and those from the blank were mostly more negative than the measured ones. This layer's mean shift is negative from the blank and positive from the stack with no layer, so the calculation doesn't show which way it moves a threshold.", "threshold_shift_of_all_cells_V": {"mean": -0.209, "standard_error": 0.058, "cells": 128, "mean_from_the_stack_with_no_layer": 0.055}, "r2SCAN": {"vacuum_step_hafnia_less_silica_eV": -0.959, "slab_gap_eV": 3.751, "highest_filled_state_shares": {"Si": 0.0, "O": 0.95, "Hf": 0.05, "Sc": 0.0, "Nb": 0.0}, "lowest_empty_state_shares": {"Si": 0.01, "O": 0.31, "Hf": 0.03, "Sc": 0.09, "Nb": 0.56}, "threshold_shift_V": -1.133, "largest_force_left_eV_per_angstrom": 0.106, "dopants": {"Nb": {"effective_coordination_number": 4.12, "oxygen_bond_angstrom": 1.876, "share_of_its_oxygens_on_Si": 0.33, "share_of_its_oxygens_on_Hf": 0.44}, "Sc": {"effective_coordination_number": 4.72, "oxygen_bond_angstrom": 2.056, "share_of_its_oxygens_on_Si": 0.46, "share_of_its_oxygens_on_Hf": 0.5}}, "Si_O_Si_bridges": 41, "oxygens_on_one_Si": 14, "O_O_bonds": 0}, "structure_from_the_learned_potentials": {"cell_angstrom": [10.5, 10.5, 29.0], "elements": "Si O Si Si Si O O O O Si O O Si O O O O O Si O O Si O O Si Si O Si O Si O O O O Si O O Si O Si O O O Si Si O Si Si Si O Si O O O Si O O O O O O O O Si O O O O O Si O O O Hf Hf Hf Hf Hf Hf O Hf O Hf O O O O O Hf Hf O O O O Hf O O O Hf O O O O O Hf O O O O Hf Hf Hf Hf O O O O O O O O Hf O Hf O O O Hf O O O O Hf O O O O Hf O Hf O O Hf O O O Sc Nb Nb O O Sc O O O O O O Sc Sc Sc Sc O O O O", "tags": "1111011000111011111000110010011000100100011110010011110001100100001101111212212111112121222112222111121212112122121122111121122111221122222212221111111111111111111111", "positions_angstrom": [[9.062, 9.088, 11.83], [8.143, 10.431, 11.808], [5.926, 6.249, 11.279], [2.145, 7.005, 9.465], [8.864, 7.868, 6.415], [9.67, 2.762, 13.588], [1.196, 5.676, 9.725], [5.533, 2.681, 6.752], [7.373, 4.471, 6.112], [2.384, 2.802, 8.968], [1.027, 7.33, 13.306], [9.432, 4.138, 10.329], [1.659, 1.228, 14.432], [10.433, 10.126, 8.643], [3.881, 10.376, 10.825], [8.733, 1.347, 9.78], [8.851, 8.324, 10.381], [3.565, 1.988, 9.701], [7.795, 7.503, 9.488], [9.747, 3.645, 5.464], [7.304, 3.575, 8.557], [9.928, 2.061, 5.844], [4.803, 6.673, 12.408], [3.552, 8.92, 17.797], [4.35, 5.27, 8.872], [6.373, 3.944, 7.263], [2.099, 7.778, 10.859], [0.784, 9.171, 7.631], [3.167, 4.187, 8.753], [0.573, 4.425, 10.529], [0.107, 0.805, 14.789], [6.188, 0.344, 5.734], [8.029, 0.079, 7.579], [1.421, 7.861, 8.317], [9.238, 1.765, 14.82], [2.064, 2.247, 7.505], [4.922, 0.519, 8.086], [4.662, 6.473, 14.028], [10.311, 8.581, 6.494], [8.949, 4.845, 6.245], [3.718, 6.763, 8.952], [0.573, 4.58, 12.111], [8.656, 8.209, 13.107], [8.502, 4.538, 9.054], [4.662, 0.805, 9.704], [1.906, 10.106, 6.948], [2.13, 1.106, 6.371], [7.611, 1.22, 10.965], [5.07, 1.144, 6.586], [5.334, 5.141, 7.604], [3.462, 0.126, 12.398], [4.762, 0.526, 13.259], [6.149, 0.999, 10.289], [7.902, 5.903, 9.558], [7.746, 10.481, 5.973], [3.649, 1.097, 5.788], [9.071, 6.394, 5.74], [5.218, 5.154, 10.271], [2.228, 1.157, 12.885], [9.815, 1.931, 7.473], [0.899, 1.515, 5.373], [7.933, 5.614, 17.826], [9.45, 4.824, 7.802], [9.256, 0.728, 8.412], [8.181, 7.773, 7.9], [7.981, 8.925, 5.534], [2.528, 0.168, 15.348], [7.548, 2.566, 11.826], [8.751, 1.072, 5.256], [1.482, 8.419, 12.2], [6.363, 7.572, 10.329], [1.146, 3.031, 9.942], [8.782, 0.97, 20.032], [7.025, 9.109, 23.315], [8.801, 7.477, 18.323], [8.775, 6.525, 22.216], [5.272, 1.273, 22.213], [3.509, 10.225, 19.617], [5.273, 6.522, 22.217], [5.399, 6.166, 19.956], [7.09, 4.772, 19.51], [0.083, 6.181, 18.06], [8.809, 2.209, 18.361], [3.783, 7.666, 14.733], [1.772, 10.404, 23.684], [5.197, 9.802, 15.85], [0.028, 5.116, 21.737], [1.724, 8.038, 16.307], [0.024, 9.112, 23.316], [1.773, 6.523, 22.22], [0.02, 10.366, 21.732], [1.691, 6.265, 20.091], [9.105, 2.722, 16.165], [3.522, 10.361, 21.729], [0.024, 3.859, 23.317], [7.025, 2.386, 21.925], [1.771, 2.71, 23.741], [8.743, 8.946, 19.876], [0.412, 7.178, 15.161], [10.438, 8.709, 18.114], [8.786, 6.263, 20.074], [8.775, 7.96, 23.743], [7.844, 0.992, 14.661], [5.273, 10.402, 23.686], [6.995, 9.94, 19.611], [0.025, 7.642, 21.925], [1.758, 1.031, 20.09], [5.101, 3.668, 19.522], [8.772, 10.402, 23.69], [5.439, 2.071, 18.285], [8.775, 1.274, 22.215], [3.524, 9.109, 23.314], [10.468, 10.101, 19.614], [1.773, 7.963, 23.744], [0.076, 1.012, 18.125], [7.048, 0.769, 18.067], [7.026, 10.359, 21.73], [3.523, 7.635, 21.928], [2.966, 3.76, 17.601], [6.971, 8.333, 18.148], [5.142, 8.981, 19.838], [3.488, 4.926, 19.567], [0.023, 2.394, 21.923], [1.68, 2.296, 18.452], [1.832, 9.024, 19.774], [7.024, 7.636, 21.926], [8.77, 5.152, 23.687], [1.697, 7.563, 18.379], [1.79, 3.719, 19.872], [8.789, 3.66, 19.891], [5.274, 2.71, 23.74], [3.52, 5.109, 21.734], [0.004, 4.894, 19.661], [3.404, 6.408, 18.222], [7.021, 5.11, 21.732], [3.523, 2.386, 21.926], [5.272, 5.151, 23.69], [3.522, 3.858, 23.317], [8.775, 2.71, 23.743], [1.771, 1.275, 22.212], [9.081, 7.129, 15.975], [5.274, 7.961, 23.74], [7.024, 3.858, 23.315], [1.773, 5.153, 23.696], [7.191, 5.668, 12.184], [1.933, 2.756, 14.935], [8.578, 4.094, 12.393], [3.488, 9.145, 15.851], [4.039, 3.993, 16.012], [0.184, 9.359, 11.879], [9.09, 5.125, 14.231], [0.671, 4.09, 14.011], [6.082, 6.542, 14.741], [0.792, 5.317, 15.59], [7.079, 3.26, 18.096], [5.057, 2.345, 16.061], [10.468, 3.576, 18.04], [3.852, 5.066, 14.393], [7.879, 6.726, 14.105], [5.905, 0.851, 14.809], [5.154, 7.534, 18.477], [9.397, 4.881, 16.506], [3.472, 1.201, 18.179], [5.309, 0.98, 20.037], [5.184, 4.988, 16.832], [2.729, 9.235, 12.838]]}, "structure_after_r2SCAN": {"cell_angstrom": [10.5, 10.5, 29.0], "elements": "Si O Si Si Si O O O O Si O O Si O O O O O Si O O Si O O Si Si O Si O Si O O O O Si O O Si O Si O O O Si Si O Si Si Si O Si O O O Si O O O O O O O O Si O O O O O Si O O O Hf Hf Hf Hf Hf Hf O Hf O Hf O O O O O Hf Hf O O O O Hf O O O Hf O O O O O Hf O O O O Hf Hf Hf Hf O O O O O O O O Hf O Hf O O O Hf O O O O Hf O O O O Hf O Hf O O Hf O O O Sc Nb Nb O O Sc O O O O O O Sc Sc Sc Sc O O O O", "tags": "1111011000111011111000110010011000100100011110010011110001100100001101111212212111112121222112222111121212112122121122111121122111221122222212221111111111111111111111", "positions_angstrom": [[9.098, 9.06, 11.792], [8.115, 10.353, 11.738], [5.971, 6.235, 11.216], [2.145, 6.993, 9.441], [8.864, 7.868, 6.415], [9.809, 2.664, 13.379], [1.18, 5.672, 9.649], [5.533, 2.681, 6.752], [7.373, 4.471, 6.112], [2.384, 2.802, 8.968], [1.02, 7.322, 13.203], [9.426, 4.103, 10.311], [1.801, 1.196, 14.289], [10.433, 10.126, 8.643], [3.903, 10.282, 10.722], [8.726, 1.349, 9.777], [8.909, 8.267, 10.36], [3.547, 1.97, 9.717], [7.823, 7.489, 9.475], [9.747, 3.645, 5.464], [7.304, 3.575, 8.557], [9.928, 2.061, 5.844], [4.84, 6.676, 12.313], [3.656, 8.802, 17.586], [4.35, 5.27, 8.872], [6.373, 3.944, 7.263], [2.115, 7.769, 10.825], [0.784, 9.171, 7.631], [3.167, 4.187, 8.753], [0.564, 4.434, 10.47], [0.261, 0.721, 14.598], [6.188, 0.344, 5.734], [8.029, 0.079, 7.579], [1.421, 7.861, 8.317], [9.379, 1.652, 14.602], [2.064, 2.247, 7.505], [4.922, 0.519, 8.086], [4.71, 6.409, 13.915], [10.311, 8.581, 6.494], [8.949, 4.845, 6.245], [3.718, 6.763, 8.952], [0.603, 4.652, 12.035], [8.734, 8.161, 13.066], [8.503, 4.526, 9.045], [4.661, 0.797, 9.681], [1.906, 10.106, 6.948], [2.13, 1.106, 6.371], [7.597, 1.182, 10.954], [5.07, 1.144, 6.586], [5.334, 5.141, 7.604], [3.55, 0.051, 12.302], [4.891, 0.377, 13.117], [6.139, 1.006, 10.269], [7.913, 5.891, 9.548], [7.746, 10.481, 5.973], [3.649, 1.097, 5.788], [9.071, 6.394, 5.74], [5.248, 5.129, 10.237], [2.391, 1.159, 12.754], [9.815, 1.931, 7.473], [0.899, 1.515, 5.373], [8.012, 5.48, 17.585], [9.45, 4.824, 7.802], [9.256, 0.728, 8.412], [8.181, 7.773, 7.9], [7.981, 8.925, 5.534], [2.674, 0.188, 15.236], [7.503, 2.494, 11.866], [8.751, 1.072, 5.256], [1.49, 8.431, 12.143], [6.387, 7.572, 10.286], [1.132, 3.024, 9.922], [8.883, 0.817, 19.767], [7.131, 8.939, 23.043], [8.886, 7.352, 18.09], [8.881, 6.355, 21.944], [5.378, 1.103, 21.942], [3.618, 10.084, 19.359], [5.379, 6.352, 21.946], [5.5, 6.011, 19.686], [7.19, 4.616, 19.255], [0.174, 6.059, 17.811], [8.917, 2.066, 18.115], [3.816, 7.583, 14.593], [1.878, 10.234, 23.413], [5.316, 9.672, 15.677], [0.134, 4.946, 21.465], [1.812, 8.026, 16.113], [0.13, 8.942, 23.044], [1.879, 6.353, 21.949], [0.126, 10.196, 21.46], [1.802, 6.109, 19.822], [9.221, 2.609, 15.932], [3.628, 10.191, 21.458], [0.13, 3.69, 23.046], [7.131, 2.216, 21.654], [1.877, 2.54, 23.47], [8.841, 8.806, 19.63], [0.433, 7.2, 15.05], [10.531, 8.572, 17.866], [8.886, 6.105, 19.816], [8.881, 7.791, 23.471], [8.017, 0.826, 14.469], [5.379, 10.232, 23.415], [7.092, 9.794, 19.345], [0.131, 7.472, 21.654], [1.859, 0.878, 19.816], [5.203, 3.512, 19.267], [8.878, 10.232, 23.419], [5.558, 1.93, 18.024], [8.881, 1.104, 21.944], [3.63, 8.939, 23.042], [10.572, 9.963, 19.351], [1.879, 7.793, 23.473], [0.185, 0.877, 17.864], [7.158, 0.625, 17.792], [7.132, 10.189, 21.458], [3.629, 7.466, 21.657], [3.082, 3.632, 17.358], [7.064, 8.209, 17.9], [5.244, 8.824, 19.593], [3.602, 4.775, 19.29], [0.129, 2.224, 21.651], [1.79, 2.154, 18.189], [1.933, 8.878, 19.535], [7.13, 7.466, 21.655], [8.876, 4.982, 23.416], [1.802, 7.429, 18.158], [1.905, 3.566, 19.612], [8.905, 3.51, 19.63], [5.38, 2.54, 23.468], [3.626, 4.939, 21.462], [0.116, 4.747, 19.398], [3.504, 6.278, 17.95], [7.127, 4.94, 21.46], [3.629, 2.217, 21.655], [5.378, 4.981, 23.418], [3.628, 3.688, 23.046], [8.881, 2.54, 23.472], [1.877, 1.105, 21.94], [9.094, 7.079, 15.816], [5.38, 7.791, 23.469], [7.13, 3.688, 23.044], [1.879, 4.983, 23.425], [7.224, 5.644, 12.116], [2.031, 2.73, 14.793], [8.577, 4.02, 12.353], [3.576, 9.096, 15.669], [4.161, 3.855, 15.785], [0.21, 9.393, 11.825], [9.034, 4.968, 14.158], [0.755, 4.045, 13.873], [6.118, 6.498, 14.65], [0.817, 5.322, 15.371], [7.194, 3.113, 17.848], [5.189, 2.204, 15.823], [10.581, 3.449, 17.783], [3.929, 4.98, 14.207], [7.917, 6.661, 14.028], [6.073, 0.694, 14.64], [5.257, 7.394, 18.215], [9.451, 4.752, 16.304], [3.585, 1.072, 17.929], [5.426, 0.821, 19.766], [5.313, 4.823, 16.623], [2.75, 9.216, 12.801]]}, "run_times": ["melt and quench of 2 cells with the learned potential PET-MAD, 64 runs (166 atoms): 2,977 to 4,756 s each on 4 vCPUs (AMD EPYC, Intel Xeon).", "r²SCAN relaxation, 128 runs (166 atoms): 106 to 1,069 s each on 16 vCPUs (AMD EPYC, Intel Xeon).", "HSE06 single point, 4 runs (166 atoms): 467 to 502 s each on 16 vCPUs (AMD EPYC)."]}